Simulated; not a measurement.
{"fragment": "Si2H6", "formula": "Si2H6", "covered_by": "CO*, 10 in the cell, or 8.6 a nm²", "face": "NiSi(111)", "about": "Part of a network of reactions for the thermal atomic layer deposition of NiSi on itself. The slab was cut from the crystal at rev-vdW-DF2's lattice (a = 5.156, b = 3.364, c = 5.600 Å), and is 8.2 Å thick, with its lowest 57% of atoms held and Ni and Si outermost. In rev-vdW-DF2 it had the lowest surface energy, by only 1 to 3%, of 39 endings of 9 low-index faces that aren't polar, each in its smallest cell, at chemical potentials midway between those of the film's equilibria with its two neighbouring solids. In rev-vdW-DF2's tests of this slab with Cl, CO and an adatom, a finer k-mesh than the energies' moved an energy of adsorption by up to 0.01 eV (0.8%), a wider cell (where the site was the same) by 0.009 eV (0.7%), and more held layers by 0.03 eV (2.3%), where the percentages are of those energies' mean size.", "method": "Plane-wave PAW DFT in our DFT code. rev-vdW-DF2 made the structures and vibrations, from starts that learned potentials proposed, and r²SCAN+rVV10, optB88-vdW and RPBE are single points on those structures. optB88-vdW is close kin to rev-vdW-DF2, so their agreement shows little. RPBE has no dispersion, so it binds large fragments too weakly, to the slab and to each other. A star marks what is adsorbed. Energies are electronic, with no zero-point energy unless they say so. PET-MAD ran with D3 dispersion. The slab is Ni42Si48, with its lowest 51 atoms held, in a cell of 1.16 nm² by 27.5 Å, with a dipole correction. Its k-mesh is 2×2 shifted for structures and 3×3 shifted for energies, which are extrapolated from a Gaussian smearing of 0.2 eV. Each energy had a search for lower electronic states. rev-vdW-DF2's also tested for a magnet, and the other methods have spin only where it found one. In a bond or a structure the slab's atoms are marked (s) and the layer's (l), and z is from the slab's highest atom under the layer alone. Atoms count as bonded within 1.22 times the sum of their covalent radii plus 0.1 Å, and hollows of different stacking aren't told apart. Wavenumbers are with the slab held still, so by the reduced mass the stretch of a bond to one of its atoms is too low, by up to about half where that atom is much the lighter. The layer is held still too, so the stretch of a heavy atom's bond to one of its light atoms can be several times too low. The layer's copies are spectators, and whatever the equation names is added to them. Every structure has that same count, which stay whole on the slab but are arranged anew, and its energy is taken against the layer alone, as its own search arranged it, which needn't be the lowest way. What is added can squeeze the spectators into the rest of a small cell, which can cost more than on a wide face at this coverage. Only a metal atom that is added, bare or in a complex, may bond to spectators, and not if one of its ligands is their like. Any other bond to one counts as another species, and so as another step. Whether such a layer would form, or last at a process's temperature, isn't tested here.", "the_layer_alone_in_rev-vdW-DF2": {"copies_by_their_bonds": {"C to 1 Ni": 6, "C to 2 Si": 2, "C to 1 Ni and 3 Si; O to 1 Si": 2}, "it_rebuilds_the_face": "It moves atoms of the slab by up to about 0.8 Å."}, "known_errors": ["Against 9 binding energies of H, O and small molecules on Ru, Rh and Ir, derived from measurements, the mean absolute error was 0.33 eV (29% of the mean size) in rev-vdW-DF2, 0.49 (43%) in r²SCAN+rVV10, 0.33 (29%) in optB88-vdW and 0.29 (25%) in RPBE. In rev-vdW-DF2, all of them were too strong. RPBE's error is mostly that of NH₃ and two alkanes, which it binds too weakly or not at all. In rev-vdW-DF2, 7 differences between them of over 0.2 eV (0.61 on average) were 25% off, and 100% had the right sign. So rev-vdW-DF2 missed our pass mark (0.2 eV and 25%, with differences under 50% off and 85% right in sign). Trends between faces are barely tested. No measured case had a halogen, a precursor or a large ligand, or was on Mo or a compound.", "That check is of clean faces. Among spectators only two values were checked, water's binding among O on Ru and CO's barrier to burning among O on Rh (with 0.44 of a layer, against the measured 0.5), and the mean absolute error was 0.18 eV (20% of the mean size) in rev-vdW-DF2, 0.33 (37%) in r²SCAN+rVV10, 0.18 (21%) in optB88-vdW and 0.27 (30%) in RPBE. These are too few for a pass.", "A lower arrangement may exist. A fragment that is no step's reactant has seldom had such a start.", "Of 161 random states and tops on covered faces, a search twice as long from another seed found one lower by over 0.1 eV for 29 (18%), by 1.12 eV at most, and only a higher one for 25. It found one for 1 of the 2 that had none.", "In 14 random cases with no spin in the narrower cells, VASP's r²SCAN+rVV10 gave the saddles' heights over their two ends within 0.008 eV of this program's on average (1.0% of their mean size), and 0.04 eV at worst."], "search": "The learned potential PET-MAD relaxed 112 starts, and then 192 changes to the lowest. The starts brought the free molecule down onto the layer or into a hole in it, or took its poses from the clean face, so a lower form may lie behind a barrier. Some were set aside, as two spectators came within bonding distance (8 starts); it broke up (1 start). Another learned potential relaxed the lowest again. DFT relaxed 5 of the proposed structures.", "reaction": "Si2H6(g) → Si2H6*", "its_energy_eV": {"covered": {"rev-vdW-DF2": -0.34, "r²SCAN+rVV10": -0.35, "optB88-vdW": -0.48, "RPBE": 0.31, "range": "0.79 eV, 214% of their mean size (0.14 eV without RPBE)", "signs": "differ, but only by RPBE's"}, "clean": {"rev-vdW-DF2": -0.45, "r²SCAN+rVV10": -0.6, "optB88-vdW": -0.31, "RPBE": 0.38}}, "rise_from_the_clean_face_eV": {"rev-vdW-DF2": 0.11, "r²SCAN+rVV10": 0.25, "optB88-vdW": -0.18, "RPBE": -0.06, "range": "0.43 eV, 287% of their mean size (0.43 eV without RPBE)", "signs": "differ"}, "in_rev-vdW-DF2": {"bonded": "it lies clear of the slab", "bonded_on_the_clean_face": "Si to 2 Ni and 1 Si; H to 1 Ni (×2)", "bonds_to_the_slab_Å": "none, and the nearest contact is 3.35 Å", "own_bonds_Å": {"Si1–H2": 1.49, "Si1–H3": 1.49, "Si1–H4": 1.51, "Si1–Si5": 2.35, "Si5–H6": 1.49, "Si5–H7": 1.49, "Si5–H8": 1.49}, "bader_charge_e": 0.04, "bader_charges_e": {"Si1": 1.9, "H2": -0.64, "H3": -0.63, "H4": -0.66, "Si5": 1.98, "H6": -0.64, "H7": -0.64, "H8": -0.64}, "work_function_eV": {"the_layer_alone": 5.61, "with_it": 5.49}, "wavenumbers_cm-1": "46 56 58 73 86 129 249 364 375 419 608 616 811 887 910 911 927 933 2081 2158 2168 2174 2175 2183", "to_the_nearest_spectators_Å": ["H6–O(l) 2.71", "H7–O(l) 2.80", "H4–O(l) 3.08"], "structure_Å": "Si1 0.00 0.00 3.97; H2 1.22 0.68 4.51; H3 -1.21 0.64 4.56; H4 -0.04 0.22 2.48; Si5 -0.01 -2.31 4.40; H6 1.20 -2.95 3.81; H7 -1.23 -2.92 3.80; H8 -0.01 -2.55 5.87; O(l) 3.22 -3.84 2.23; O(l) -3.64 -3.90 2.76; O(l) 1.39 2.57 1.08"}, "notes": ["Si2H6* is bound differently on the clean face (Si to 2 Ni and 1 Si; H to 1 Ni (×2)), so the two faces' values are of unlike states."], "doubts": ["Some of these results are doubtful; see the notes after them."], "notes_on_the_results": {"doubts": ["Si2H6*, with the layer, moves an atom of the slab by about 0.85 Å, so it doesn't simply lie on the face as that was cut.", "In rev-vdW-DF2 3 of 5 starts of Si2H6* on the clean face didn't stay as they were. The lowest of those became SiH3SiH2* + H*, 0.91 eV below the given state, which may be short-lived."]}, "run_times": ["a search for a fragment's layers with the learned potential PET-MAD (132 atoms): 4,384 s on 16 vCPUs (AMD EPYC).", "anneals by molecular dynamics, and relaxations with a learned potential, and not DFT (110 atoms): 133 s on one shared H100.", "relaxations with a learned potential, and not DFT, 2 runs (110 to 118 atoms): 1 to 2 s each on one shared H100.", "rev-vdW-DF2 relaxation of a slab in our DFT code, 9 runs (110 to 118 atoms): 96 to 302 s each on 16 vCPUs (AMD EPYC, Intel Xeon).", "rev-vdW-DF2 single point on a slab in our DFT code, with a search for lower electronic states, 4 runs (110 to 118 atoms): 45 to 995 s each on 16 vCPUs (AMD EPYC, Intel Xeon).", "a search for a fragment's poses with the learned potential PET-MAD (98 atoms): 560 s on 16 vCPUs (AMD EPYC).", "a search for a fragment's poses among spectators with the learned potential PET-MAD (118 atoms): 1,120 s on 16 vCPUs (AMD EPYC).", "r²SCAN+rVV10 single point on a slab in our DFT code, with a search for lower electronic states, 2 runs (110 to 118 atoms): 192 to 196 s each on 16 vCPUs (AMD EPYC).", "optB88-vdW single point on a slab in our DFT code, with a search for lower electronic states, 2 runs (110 to 118 atoms): 61 to 102 s each on 16 vCPUs (AMD EPYC).", "RPBE single point on a slab in our DFT code, with a search for lower electronic states, 2 runs (110 to 118 atoms): 73 to 96 s each on 16 vCPUs (Intel Xeon).", "rev-vdW-DF2 force constants of an adsorbate by finite differences in our DFT code, 2 runs (118 atoms): 347 to 410 s each on 16 vCPUs (AMD EPYC)."]}